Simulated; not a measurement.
{"formula": "Hf2SnC", "space_group": "R3m", "property": "band gap", "method": {"name": "HSE06, without phonons or spin–orbit coupling", "program": "dft", "known_error": "In our tests HSE06 closed several narrow gaps, of up to 0.3 eV, and an optical one of 0.75 eV. A zero can also be false where the real crystal has a lower symmetry."}, "caution": "The crystal's structure or ground state is in some doubt; see the notes after the results.", "structure": {"cell": {"a": 3.318, "c": 21.847}, "sites": [["Hf", "3a", 0, 0, 0], ["Hf", "3a", 0, 0, 0.2206], ["Sn", "3a", 0, 0, 0.4429], ["C", "3a", 0, 0, 0.6113]], "relaxed_in": "r²SCAN", "starting_structure": "a calculated one from the Alexandria database"}, "values": {"band_gap_eV": 0.0, "band_gap_with_spin_orbit_eV": null}, "ground_state": {"method": "r²SCAN", "program": "dft", "energy_above_hull_meV_per_atom": 18, "band_gap_eV": 0.0, "band_gap_with_spin_orbit_eV": 0.0, "magnetic_order": "none"}, "notes_on_the_results": {"notes": ["HSE06 with spin–orbit coupling wasn't run, since so plain a metal would have no gap with it either.", "The remaining notes are on the crystal's structure and ground state.", "The crystal lies 18 meV per atom above another structure of this formula, one from the Materials Project in space group P6_3/mmc."]}, "run_times": {"this_property": ["HSE06 single point with band energies (4 atoms, 256 k-points, bands at 5 k-points): 26 s on 16 vCPUs (AMD EPYC)."]}}